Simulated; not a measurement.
{"formula": "PdCuGa", "space_group": "C2/m", "property": "optical response and colour of a metal", "method": {"name": "r²SCAN", "program": "dft", "known_error": "In our tests on 21 metals, its reflectance near 633 nm missed the measured one by 4 percentage points in the median, but by 19 to 28 in copper, TiN and AuAl₂, and in an earlier test by 38 in VN."}, "notes": ["The spectrum is that of independent particles, without local fields or spin–orbit coupling. The free electrons' damping isn't calculated, but taken as 0.1 eV. The transitions between bands are smeared by 0.1 eV, and their lifetimes, which would smooth peaks and dips, are left out.", "A reflectance is a flat surface's at normal incidence, and the colour is that of its mirror reflection in daylight. They and ε are means over polarisations. The film is free-standing and has that mean ε, and the sunlight is AM1.5G. The sphere is far smaller than the wavelength, and a value for a range is a mean over photon energy.", "r²SCAN puts the filled d bands of Cu too high, so any transitions from them begin too low, in a true metal by some tenths of an eV.", "The lowest plasmon is taken as the first energy at which ε₁ rises through zero with an ε₂ under 2, or under 5 if that zero is sharp. The strongest peak of energy loss can lie far higher. Over 8 eV ε₁ often grazes zero, so the plasmon can be many eV wide, and another zero could have counted. Its energy hasn't been tested against measurement."], "caution": "The crystal's structure or ground state is in some doubt; see the notes after the results.", "structure": {"cell": {"a": 8.641, "b": 4.279, "c": 5.121, "beta": 120.38}, "sites": [["Pd", "4i", 0.1748, 0, 0.2657], ["Cu", "4i", 0.5121, 0, 0.7613], ["Ga", "4i", 0.1686, 0, 0.7597]], "relaxed_in": "r²SCAN", "starting_structure": "a calculated one from the Alexandria database"}, "values": {"unscreened_plasma_energy_of_free_electrons_eV": 6.98, "least_unscreened_plasma_energy_over_polarisations_eV": 5.7, "polarisation_of_plasmon_and_onset": "in the direction in which the crystal conducts best", "lowest_plasmon_eV": 14.25, "interband_onset_eV": null, "reflectance_percent": {"450 nm": 46, "550 nm": 57, "633 nm": 61, "650 nm": 62}, "permittivity_at_633_nm": {"ε1": -6.0, "ε2": 12}, "interband_ε2": {"0.5 eV": 48, "0.75 eV": 29, "1 eV": 23, "1.25 eV": 15, "1.5 eV": 11, "2 eV": 11, "3 eV": 8.7, "5 eV": 7.6}, "plasmonic_quality_−ε1/ε2_at_633_nm": 0.51, "colour_CIELAB": {"L*": 80, "a*": 0, "b*": 10, "C*": 10}, "sunlight_absorbed_by_an_opaque_piece_percent": 32, "daylight_through_a_10_nm_film_percent": 36, "width_of_hyperbolic_range_eV": 0.0, "absorption_of_a_small_sphere_in_water_um2_per_um3": {"400 to 700 nm": 25, "700 to 1350 nm": 4.8}, "mean_interband_ε2_from_800_to_2500_nm": 23}, "ground_state": {"method": "r²SCAN", "program": "dft", "energy_above_hull_meV_per_atom": 87, "magnetic_order": "none"}, "notes_on_the_results": {"notes": ["The free electrons' plasma energy is 6.98 eV (7.8 at 13° from c, 7.3 along b and 5.7 at 43° from a). The plasmon is given for light polarised in the direction in which the crystal conducts best. That polarisation's ε₁ first rises through zero at 3.91 eV, but with an ε₂ of 6.9 that is too damped to count as a plasmon. The lowest zero that is sharp, or has little loss, is the plasmon at 14.25 eV.", "For light polarised in the direction in which the crystal conducts best, the ε₂ of the transitions between bands is already over 1 at 0.3 eV, the lowest energy that is looked at, so no onset is given. A clear window, in which it stays under 1 just above the plasmon, is looked for only where the plasmon lies under 5 eV.", "At 633 nm, by axis, ε is −9.9 + 12i at 25° from c, −9.4 + 8.3i along b and 1.3 + 15i at 55° from a. Depending on the polarisation, the reflectance runs from 48 to 69%, a contrast of 21 points.", "The absorption of a small sphere of it in water has no strong, clear peak between 0.5 and 5 eV, but rises to 56 μm² per μm³ by 5 eV. The sphere's plasmon needs ε₁ near −3.5 and a small ε₂.", "From 2.86 eV to 4.11 eV, ε₁ is negative for one polarisation and positive for another, and that is the widest of several such stretches. But to count as hyperbolic it has to be larger in size than ε₂ in both, and no such range is 0.05 eV wide. Within that stretch it comes nearest at 3.92 eV, where ε is −0.62 + 7.4i along b and 0.65 + 7.7i at 50° from a.", "The remaining notes are on the crystal's structure and ground state.", "The crystal's relaxation moved far from the starting structure."]}, "run_times": {"this_property": ["r²SCAN single point with independent-particle optics (6 atoms, 720 k-points, 360-point k-mesh for the optics, 89 bands, k·p interpolation between the k-points): 91 s on 4 vCPUs (Intel Xeon)."]}}